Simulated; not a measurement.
{"formula": "BiMn2PtO8", "space_group": "Cmmm", "property": "magnetic ground state among collinear orders", "method": {"name": "r²SCAN+U (U = 1.7 eV on Mn)", "program": "dft", "known_error": "On oxides and halides with a U in our tests, it told rightly whether a magnet has a net moment or is an antiferromagnet in 158 of 184, missed measured ordered moments by 0.3 μB on average, and gave an order to 10 of 11 that really have none. Its competing phases and elements may have used any of our builds. Put on one zero, their energies agreed within 0.13 meV per atom in nine of ten, but about one magnetic run in fifty ended in another state."}, "notes": ["The moments are spins alone, and a site's is that within a sphere whose radius is about 0.4 of its atom's shortest bond.", "A label such as O1 counts that element's sites, in the structure's order.", "The values with spin–orbit coupling rest on a further run, with no atom moved and the spins started along c. All the others leave it out.", "The polarisation is averaged over about 0.1 eV."], "caution": "Some of these results are doubtful; see the notes after them.", "values": {"magnetic_order": "ferromagnetic", "kind_of_order_is_decided_in_this_method": true, "net_moment_μB_per_formula_unit": 7.0, "magnetisation_T": 0.62, "site_moments_μB": {"Mn": 3.06, "Pt": 0.05, "O1": -0.05, "O2": -0.05}, "spin_polarisation_at_fermi_level_percent": 100, "whole_band_gap_of_the_insulating_spin_eV": 0.58, "with_spin_orbit": {"sizes_of_spin_moments_μB": {"Mn": 3.07}, "net_spin_moment_μB_per_formula_unit": 7.0}, "without_it_on_the_same_k_points": {"sizes_of_spin_moments_μB": {"Mn": 3.06}, "net_spin_moment_μB_per_formula_unit": 7.0}, "list_of_orders": [{"order": "parallel spins", "energy_meV_per_magnetic_atom": 0}, {"order": "spins opposed in none of the Mn–Mn pairs at 3.03 Å, none at 3.30 Å and half at 4.57 Å", "energy_meV_per_magnetic_atom": 12.4}, {"order": "spins opposed in none of the Mn–Mn pairs at 3.03 Å, none at 3.30 Å and all at 4.57 Å", "energy_meV_per_magnetic_atom": 17.4}, {"order": "spins opposed in all of the Mn–Mn pairs at 3.03 Å, none at 3.30 Å and none at 4.57 Å", "energy_meV_per_magnetic_atom": 38}]}, "structure": {"cell": {"a": 6.446, "b": 6.486, "c": 6.327}, "sites": [["Bi", "2a", 0, 0, 0], ["Mn", "4l", 0, 0.5, 0.2607], ["Pt", "2d", 0, 0, 0.5], ["O", "4i", 0, 0.3221, 0], ["O", "4j", 0, 0.3106, 0.5], ["O", "8o", 0.2035, 0, 0.2632]], "relaxed_in": "r²SCAN+U (U = 1.7 eV on Mn)", "starting_structure": "a calculated one from the Alexandria database"}, "ground_state": {"method": "r²SCAN+U", "program": "dft", "energy_above_hull_meV_per_atom": 93}, "notes_on_the_results": {"notes": ["By their coarse meshes of k-points, the list's energies can be several meV off.", "This is the lowest state found from 13 collinear starts. The list's distances and energies, per Mn, are from rougher runs with fewer k-points, on the structure relaxed from parallel spins. With the two compared states relaxed and with the full k-points, the best other state of short period (spins opposed in none of the pairs at 3.03 Å, none at 3.30 Å and all at 4.57 Å) lies 15.2 meV per Mn higher. An order that turns over less often, as with two layers up and two down, or unevenly, as with one spin in four, lies closer to parallel spins, at +11.9 meV per Mn with the full k-points, but isn't counted as the best other state. The list leaves out further states, from +52 up.", "The electrons with a U may settle in several states, and this is the lowest that a search found in this cell.", "It is a half-metal, with its gap in the minority spin.", "The crystal comes out as a metal with its U, which suits insulators: a U favours moments, and an order of charges or orbitals that would open a gap can be missed."]}}